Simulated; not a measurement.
{"formula": "CuAsTeO6", "space_group": "P-31c", "property": "dielectric response", "method": {"name": "r²SCAN perturbation theory, at 0 K", "program": "dft", "known_error": "In our tests against measurements, in r²SCAN, electronic permittivities were typically 5% off (81 crystals)."}, "notes": ["HSE06, or a U, can also open a gap in a crystal that is really a metal, and an insulator's response then doesn't apply to it.", "The remaining notes are on the crystal's structure and ground state.", "r²SCAN binds monovalent Cu in oxides too weakly against divalent Cu and the metal, by about 0.1 eV for each Cu atom in our test against measurement. So it makes Cu₂O unstable against CuO and Cu, though the real one is stable.", "The ground state's two gaps alone don't show whether spin–orbit coupling has inverted the bands.", "r²SCAN puts Cu's and Ag's filled d levels too high, so such a compound's gap is typically 0.8 to 1.5 eV too narrow, and can close."], "structure": {"cell": {"a": 5.013, "c": 9.336}, "sites": [["Cu", "2b", 0, 0, 0], ["As", "2c", "1/3", "2/3", 0.25], ["Te", "2d", "2/3", "1/3", 0.25], ["O", "12i", 0.0147, 0.3721, 0.1381]], "relaxed_in": "r²SCAN", "starting_structure": "a calculated one from the Alexandria database"}, "values": {"static_permittivity": null, "electronic_permittivity": null, "ionic_permittivity": null, "refractive_index": null, "principal_refractive_indices": null, "birefringence": null, "reflectance_below_the_gap": null, "electronic_polarisability_Å3_per_formula_unit": null, "static_permittivity_tensor": null, "electronic_permittivity_tensor": null, "born_charges_e": null, "infrared_active_frequencies_cm-1": null, "permittivity_that_each_adds": null, "other_optical_frequencies_cm-1": null, "highest_polar_longitudinal_frequency_cm-1": null}, "ground_state": {"method": "r²SCAN", "program": "dft", "energy_above_hull_meV_per_atom": 108, "magnetic_order": "none"}, "notes_on_the_results": {"notes": ["No permittivity is given. In r²SCAN the crystal has no gap, so it screens a steady field completely.", "The crystal has no gap in r²SCAN, and a separate run found one of 0.30 eV in HSE06. Band gap in HSE06, with spin–orbit coupling: 0.28 eV, against 0.30 eV without it."]}}